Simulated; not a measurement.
{"formula": "Pr2Sc3Si4", "space_group": "Pnma", "property": "electric field gradients and quadrupole couplings", "method": {"name": "r²SCAN", "program": "our DFT code", "known_error": "In our tests on 74 crystals, 83 quadrupole couplings of various elements lay typically 10% from the measured ones, and within 25% four times in five, though small ones can be far off."}, "notes": ["The gradients are for atoms at rest. Vzz is the tensor's principal value of largest size. A coupling is the size of eQVzz/h, for the isotope's tabulated quadrupole moment Q (Stone, IAEA, INDC(NDS)-0833, 2021). A site's number counts its element's sites in the structure's order.", "In our tests on five metals of lanthanides with 4f in the core, each relaxed in both codes, our DFT code's and VASP's gradients at atoms other than the lanthanide and Pt differed by up to a quarter, and small ones and their asymmetries by more.", "Any hyperfine field from the 4f moments of Pr is left out.", "The remaining notes are on the crystal's structure and ground state.", "Pr is calculated as trivalent, with its 4f electrons held in the core, so their moment and levels are left out. Its PAW file is pslibrary's, regenerated with an added f projector that was set by agreement with VASP."], "caution": "Some of these results are doubtful; see the notes after them.", "values": {"sites": {"Pr": {"Vzz_1e21_V_per_m2": null}, "Sc1": {"Vzz_1e21_V_per_m2": -2.22, "asymmetry": 0.66, "Vzz_axis": "towards a neighbouring Si", "isotope": "45Sc", "quadrupole_coupling_size_MHz": 11.8, "highest_NQR_line_MHz": 2.41}, "Sc2": {"Vzz_1e21_V_per_m2": -0.93, "asymmetry": 0.63, "Vzz_axis": "at 50° to its shortest bond (to Si)", "isotope": "45Sc", "quadrupole_coupling_size_MHz": 4.96, "highest_NQR_line_MHz": 1.02}, "Si1": {"Vzz_1e21_V_per_m2": 3.49, "asymmetry": 0.17}, "Si2": {"Vzz_1e21_V_per_m2": 2.45, "asymmetry": 0.17}, "Si3": {"Vzz_1e21_V_per_m2": 3.06, "asymmetry": 0.54}}}, "structure": {"cell": {"a": 7.249, "b": 14.251, "c": 7.565}, "sites": [["Pr", "8d", 0.0123, 0.0982, 0.1727], ["Sc", "4c", 0.3397, 0.25, 0.9981], ["Sc", "8d", 0.171, 0.1255, 0.6758], ["Si", "4c", 0.2121, 0.25, 0.3839], ["Si", "4c", 0.4662, 0.25, 0.6262], ["Si", "8d", 0.1509, 0.5396, 0.4631]], "relaxed_in": "r²SCAN", "starting_structure": "a calculated one from the Materials Project"}, "ground_state": {"method": "r²SCAN", "program": "our DFT code", "energy_above_hull_meV_per_atom": 0, "magnetic_order_without_4f_moments": "none"}, "notes_on_the_results": {"notes": ["In 10²¹ V/m², Vzz comes out as +9.82 (asymmetry 0.31) at Pr. That isn't given as a value, since the 4f electrons are frozen as a round shell, which leaves out their own gradient.", "At Si1, Si2 and Si3, a coarser mesh of k-points may change the gradient by up to a quarter, or by 0.04 × 10²¹ V/m² where it is small."]}, "run_times": {"this_property": ["Our DFT code, r²SCAN single point with electric field gradients, 2 runs (36 atoms): 22 s (64 k-points) and 35 s (144 k-points) on 16 vCPUs (AMD EPYC)."]}}